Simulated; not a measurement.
{"film": "amorphous In–Ga–Zn oxide (In:Ga:Zn = 1:2:1)", "defect": "one added H", "series": "Added H atoms in amorphous In–Ga–Zn oxide (In:Ga:Zn = 1:2:1), from site to site", "method": "Plane-wave PAW DFT in our DFT code, at the one k-point (¼, ¼, ¼) and at the film's own fixed lattice. r²SCAN found the structures, with the middle of a smooth cutoff at 330 eV in the searches and then at 540 eV. HSE06, DD-PBE0 and HISS are single points at those structures, at 510 eV. DD-PBE0 has 1/ε∞ = 0.287 of exact exchange, by the film's calculated ε∞, and HISS is a double range-separated hybrid. An even number of electrons was relaxed without spin, and then tested for a lower magnetic state in r²SCAN, but in the hybrids only at saddles with a narrow gap. \"HSE06, relaxed\" is no single point, but has each structure converged again in HSE06. At each charge DFT relaxed starting structures about the site, and for a full shell that stayed there a learned potential proposed more. The lowest form at the site was taken, which needn't be the lowest in the cell. Where hops were searched, it then settled, step by step, into any lower minimum that it reaches with its electrons kept, either over less than 0.2 eV or, if that minimum is no hop away, by a way no higher than its lowest hop. Values are for the settled form unless they say otherwise. H was searched throughout one sphere, of radius 3.5 Å about an O, so its forms lie at different places. At +1 it's a hydroxyl. At −1 it was searched as H⁻ on metal, and separately as a hydroxyl beside two electrons that metals trap within 4.2 Å of the H, and a level takes the lower of those in each method unless it says otherwise. That second search mostly began by drawing two metals together as the O between them made way. It had no learned potential, hops or settling, so how fast its form arises is unknown, and charge 0 wasn't started from it. A formation energy has the Fermi level at the conduction edge, counts O from ½O₂ and H from ½H₂ at rest, and has Kumagai and Oba's correction for a charge's images. A level (q/q′) is the Fermi level at which those charges tie. Levels are counted from the same method's conduction edge in the perfect cell, with its atoms at rest, so a negative one is in the gap and a positive one in the band. That edge is at Γ, from a 2×2×2 mesh. Electrons that spread over more than a quarter of the atoms are the band's, and give no value. Atoms' shares and charges, lengths and harmonic wavenumbers are r²SCAN's. A free energy adds the ideal gas and three modes for each atom that comes or goes, and no other change in the film's vibrations or edges. To see whether the glass itself had relaxed, each full shell's form was undone, with any missing O put back in the best of up to 25 holes. A form one hop away wasn't, and may include such a gain. It's the end of one of the lowest few hops, and others may end lower. In, Ga and Zn count as bonded to O within 2.65, 2.35 and 2.5 Å, and to H within 2.45, 2.2 and 2.25. A bond to O is broken or made if it passes that by 0.15 Å on both sides. Coordinates are in Å from the O, the vacant site, the H or the middle of two H.", "film's_making": "The film is modelled by 8 cubic, periodic and stoichiometric cells of 171 atoms, with no surface and no hydrogen of their own. A learned potential cooled each from a melt, at 10 K/ps from 1,900 to 700 K, at no pressure. r²SCAN relaxed the cells to zero pressure, though a cube keeps a shear stress of about 1 GPa, and aged them: it put a vacancy (neutral, and +2) or a proton at each O, or a hydride beside each metal atom, relaxed, undid that and relaxed again, and kept any form that was over 0.04 eV lower with no O–O or metal–metal bond. A wider search can still find lower ones. A sputtered or ALD film isn't made so, and its structure may differ.", "known_errors": "At 34 sites r²SCAN's search was repeated with twice the effort and another seed. Of their 60 forms, 49 kept their energy within 0.05 eV. Seven came out lower, by up to 0.4 eV (about 30% of r²SCAN's gap), and four higher, by up to 0.75. Forms in five compositions were relaxed again in cells eight times as large, in r²SCAN at the lower cutoff and with no new search. Some bare vacancies then gave their electrons to the band, and fell by 0.4 to 1.5 eV (30% of r²SCAN's gap or more), so the small cell can hold forms that a film wouldn't. They were all three neutral ones whose filled level lay within 0.3 eV of the conduction edge, three of 13 from there to 0.7, and seven of nine at +1 within 0.6, but none of 13 deeper forms. With electrons kept at the defect, 39 levels moved by 0.05 eV (root mean square; 4% of that gap), and 81 formation energies by 0.06, but 20 others, in which more than five atoms move over 0.5 Å, by 0.18 (15%). At the same structures, 16 r²SCAN levels differed in VASP by 0.04 eV, and 40 formation energies by 0.07 (root mean squares; 3 and 5% of the gap). From each method's conduction edge, 29 levels lay on average 0.57 eV higher in r²SCAN than in the RPA with G₀W₀'s edge, and 0.40 higher in HSE06 (19 and 14% of G₀W₀'s gap). DD-PBE0's and HISS's differed from the RPA's by 2 and 5% of it (root mean squares), though their gaps are 17% wider. Those tests were made before the hydroxyl was searched at −1. With about twice the starts its energy stayed within 0.05 eV at 17 of 24 sites, fell at six, by up to 0.3 eV (about 25% of r²SCAN's gap), and rose at one, by 0.4. A site then also starts from the whole cell's other minima, which lowered about one in eight, by a median of 0.3 eV and up to 1.2. Others may be missed by as much. In cells eight times as large, 20 forms with two electrons trapped beside one H were relaxed again too. Five of the nine whose filled level lay over r²SCAN's conduction edge or within 0.3 eV of it gave them to the band, but none of 11 deeper ones. With their electrons kept, their levels moved by 0.05 eV (root mean square; 3% of r²SCAN's gap). With the hydroxyl, 13 r²SCAN levels differed in VASP by 0.02 eV (2% of the gap), and 11 lay on average 0.57 eV over the RPA's, HSE06's 0.36 over, DD-PBE0's 0.04 under and HISS's 0.06 over (19, 12, 1 and 2% of G₀W₀'s gap). The correction for images puts its whole charge at the H, which by a model of two point charges lowers its level by about 0.02 eV.", "lab_check": "We found no measured thermodynamic level or formation energy of this defect in an amorphous film, so those and their trends with composition are unchecked. r²SCAN and HSE06 make H a shallow donor in crystalline ZnO, In₂O₃ and β-Ga₂O₃, as H or muonium is observed to be, while DD-PBE0 and HISS put its (+1/−1) level 0.3 eV under β-Ga₂O₃'s conduction edge. In dense amorphous InGaZnO₄ each method makes the lowest H⁺ stabler than the lowest H⁻ up to the conduction edge, in all eight cells, and in HSE06 no neutral atom was stable at any of 58 sites, as measured carriers and muons imply. A hydroxyl beside two trapped electrons, which was searched after that check, is stabler than the cell's lowest H⁺ at the edge in one of them in DD-PBE0 and HISS, and in none in r²SCAN or HSE06. With no bar set, H⁻'s filled level there (at the 50 or so sites where it stood out from the valence band) was on average 27% shallower in HSE06 than a measured state that grows with H but may be OH's, and 3 to 6% deeper in HISS and DD-PBE0. Five of hydrogen's harmonic wavenumbers in crystalline ZnO and In₂O₃ were 5.3% from measured ones in r²SCAN (root mean square, with the stretches' anharmonicity taken out), which just misses our bar of 5%. HSE06's gap of amorphous InGaZnO₄ is 21% under measured ones, and DD-PBE0's and HISS's are 8 to 9% over.", "cell": {"atoms": "In18 Ga36 Zn18 O99", "side_Å": 12.81, "film's_density_g/cm³": 5.66}, "site": "cell 7, site 97, an O that was chosen at random, apart from its cell's others", "cell's_gap_eV": {"r²SCAN": 1.63, "HSE06": 2.77, "DD-PBE0": 3.84, "HISS": 3.74, "HSE06, relaxed": 2.82}, "calculated_static_permittivity_in_the_correction": 12.2, "charges": [{"charge": "+1", "starting_structures": "55, of which 11 went to another place or bonding", "hydrogen_is": "a hydroxyl", "hydrogen": [{"nearest_O_Å": 1.003, "next_O_Å": 1.59, "between_those_O_Å": 2.58, "nearest_O's_metals": "Ga at 1.99 Å (5 O), Zn at 2.25 Å (4 O), In at 2.28 Å (6 O)", "Bader_charge_e": 0.62}], "from_the_chosen_site_Å": 1.8, "film's_change": {"furthest_move": "Zn by 0.75 Å", "move_over_0.5_Å": "2 Zn", "bonds_broken": "1 In–O and 2 Zn–O", "bonds_made": "2 Zn–O"}, "atoms_within_3.5_Å_xyz": "H 0.00 0.00 0.00; O 0.76 -0.55 0.35; O -1.35 0.79 -0.31; Zn -0.27 -0.08 2.29; In -1.90 -1.38 -0.45; O -0.72 -0.89 -2.22; O 1.00 1.43 -1.85; Ga -1.00 0.97 -2.15; In 2.29 -0.21 -1.31; Ga 1.17 -2.50 0.49; O -1.92 -1.08 1.79; Ga -1.69 2.19 0.91; O -0.49 1.85 2.27; O -0.74 -3.07 0.23; Zn 0.55 3.28 -0.85; O 3.01 -1.66 0.23", "H's_wavenumbers_cm⁻¹": [2922, 1152, 1052], "formation_energy_eV": {"r²SCAN": -0.39, "HSE06": -0.21, "DD-PBE0": 0.23, "HISS": 0.18, "HSE06, relaxed": -0.2}, "of_which_the_images'_correction_in_r²SCAN_eV": 0.11}, {"charge": "0", "searched_without": "any start from the hydroxyl beside trapped electrons, which with one electron may be a form too, and the lowest", "starting_structures": "2, of which 2 gave electrons to the conduction band", "no_form": "r²SCAN found none here, and the hybrids weren't tried."}, {"charge": "−1", "searched_as": "H⁻ on metal", "starting_structures": "45, of which 10 went to another place or bonding and 11 gave electrons to the conduction band", "hydrogen_is": "H on metal", "hydrogen": [{"nearest_O_Å": 2.382, "its_metals": "Ga at 1.60 Å (4 O), Zn at 2.09 Å (4 O)", "Bader_charge_e": -0.44}], "from_the_chosen_site_Å": 3.36, "film's_change": {"furthest_move": "Zn by 0.71 Å", "move_over_0.5_Å": "1 Zn and 1 O", "bonds_broken": "2 Zn–O", "bonds_made": "1 Ga–O and 2 Zn–O"}, "atoms_within_3.5_Å_xyz": "H 0.00 0.00 0.00; Ga 0.60 0.66 1.33; Zn -0.89 1.39 -1.28; O 0.14 2.38 0.05; O 1.04 -1.18 1.91; O -0.63 -0.42 -2.43; O 2.29 -0.88 -1.04; O -2.13 -0.02 1.67; In 0.51 -2.10 -1.74; O -1.01 -2.68 -0.28; Zn -1.67 -1.92 1.50; O 2.39 1.43 1.15; Zn 2.22 -2.12 0.74; Ga 3.14 0.64 -0.33; O 0.17 1.39 2.97; O -2.70 1.77 -0.69; Ga -3.31 0.35 0.32; O -3.12 -1.00 -0.94", "H's_wavenumbers_cm⁻¹": [1694, 987, 636], "highest_filled_Kohn–Sham_level_with_over_8%_on_H,_where_near_or_over_the_valence_edge_eV": {"r²SCAN": -1.4, "HSE06": -2.35, "DD-PBE0": -3.38, "HISS": -3.19, "HSE06, relaxed": -2.4}, "formation_energy_eV": {"r²SCAN": 1.22, "HSE06": 1.05, "DD-PBE0": 0.59, "HISS": 0.67, "HSE06, relaxed": 1.02}, "of_which_the_images'_correction_in_r²SCAN_eV": 0.11, "to_add_for_a_free_energy_eV": {"for its H, against 0.05 bar of H₂": {"100 °C": 0.32}}}, {"charge": "−1", "searched_as": "a hydroxyl beside two trapped electrons", "starting_structures": "93, of which 47 gave electrons to the conduction band, 15 went to another place or bonding and 3 trapped their charge elsewhere in the film", "hydrogen_is": "a hydroxyl", "hydrogen": [{"nearest_O_Å": 0.973, "next_O_Å": 2.03, "between_those_O_Å": 2.89, "nearest_O's_metals": "Ga at 1.87 Å (4 O), Zn at 2.28 Å (3 O), In at 2.41 Å (6 O)", "Bader_charge_e": 0.58}], "trapped_electrons": {"of_the_highest_filled_level": "Ga with 3 O has 25% (and gains 0.78 e), Zn with 3 O has 20% (and gains 0.39 e)", "closest_of_those_metals": "Ga–Zn at 2.36 Å, against 3.08 in the perfect film"}, "from_the_chosen_site_Å": 3.13, "film's_change": {"furthest_move": "O by 1.41 Å", "move_over_0.5_Å": "1 O and 1 Zn", "bonds_broken": "1 In–O, 2 Ga–O and 1 Zn–O", "bonds_made": "1 In–O and 1 Zn–O"}, "atoms_within_3.5_Å_xyz": "H 0.00 0.00 0.00; O 0.92 0.19 -0.25; O -1.65 0.66 0.97; Zn -1.48 -1.34 0.96; O -0.69 -1.92 -0.91; Ga 1.15 1.82 0.63; In 0.93 -1.17 -2.25; Zn 2.32 -1.42 0.54; O 0.43 2.90 -0.69; Ga -2.86 1.13 -0.35; O -0.26 0.41 -3.10; O -2.71 -0.22 -1.61; O 0.65 2.03 2.34; Ga 1.21 -1.33 2.62; O -0.61 -1.74 2.62; Zn -0.64 2.27 -2.17; O 1.86 -2.69 -0.97; O 2.79 0.05 -2.07", "H's_wavenumbers_cm⁻¹": [3587, 915, 688], "trapped_electrons'_Kohn–Sham_level_eV": {"r²SCAN": -0.5, "HSE06": -1.16, "DD-PBE0": -2.11, "HISS": -1.76, "HSE06, relaxed": -1.22}, "formation_energy_eV": {"r²SCAN": 1.18, "HSE06": 1.0, "DD-PBE0": 0.55, "HISS": 0.61, "HSE06, relaxed": 0.96}, "of_which_the_images'_correction_in_r²SCAN_eV": 0.08, "relaxed_at_+1,_in_r²SCAN_at_the_lower_cutoff": {"over_the_form_given_at_+1_eV": 0.78, "film's_furthest_atom_from_its_first_place_Å": 0.32}}], "level_(+1/−1)_from_the_conduction_edge_eV": {"r²SCAN": 0.78, "HSE06": 0.61, "DD-PBE0": 0.16, "HISS": 0.22, "HSE06, relaxed": 0.58}, "that_level_with_each_form_at_−1_eV": {"searched as H⁻ on metal": {"r²SCAN": 0.8, "HSE06": 0.63, "DD-PBE0": 0.18, "HISS": 0.25, "HSE06, relaxed": 0.61}, "searched as a hydroxyl beside two trapped electrons": {"r²SCAN": 0.78, "HSE06": 0.61, "DD-PBE0": 0.16, "HISS": 0.22, "HSE06, relaxed": 0.58}}, "stable_charge_at_the_conduction_edge,_before_any_hop": {"r²SCAN": "+1", "HSE06": "+1", "DD-PBE0": "+1", "HISS": "+1", "HSE06, relaxed": "+1"}, "those_methods_agree_on_it": true, "note_on_the_runs": "A run of rough relaxations has up to four, with the time of all and the steps of the longest.", "run_times": ["rough r²SCAN relaxations of a search, in our DFT code, 32 runs (171 to 172 atoms): 40 to 557 s each on 8 vCPUs (AMD EPYC, Intel Xeon).", "relaxations with a learned potential, and not DFT, 2 runs (172 atoms): 4 to 5 s each on one shared H100.", "r²SCAN relaxation and single point, in our DFT code, 5 runs (171 to 172 atoms): 176 to 315 s each on 8 vCPUs (AMD EPYC).", "single points in HSE06, DD-PBE0, HISS, with the search for lower states, in our DFT code, 3 runs (171 to 172 atoms): 38 to 53 s each on one H200.", "HSE06 relaxation and single point, in our DFT code, 3 runs (171 to 172 atoms): 21 to 25 s each on one H200.", "r²SCAN force constants by finite differences, in our DFT code, 3 runs (172 atoms): 259 to 1,089 s each on 8 vCPUs (AMD EPYC, Intel Xeon).", "the molecule H₂ in each method, in our DFT code (2 atoms): 43 s on one H200.", "rough r²SCAN relaxations of a search, in our DFT code, 26 runs (171 to 172 atoms): 130 to 1,600 s each on 4 vCPUs (AMD EPYC, Intel Xeon).", "single points in HSE06, DD-PBE0, HISS, with the search for lower states, in our DFT code (172 atoms): 56 s on one H100.", "HSE06 relaxation and single point, in our DFT code (172 atoms): 28 s on one H100.", "r²SCAN relaxation and single point, in our DFT code (171 atoms): 12 s on one H200.", "single points in r²SCAN, HSE06, DD-PBE0, HISS, with the search for lower states, in our DFT code (171 atoms): 122 s on one H200.", "single points in HSE06, with the search for lower states, in our DFT code (171 atoms): 40 s on one H200."]}